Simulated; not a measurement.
{"formula": "ZnTe", "space_group": "F-43m", "property": "point defect", "of": {"defect": "N on Te's site"}, "method": {"name": "HSE06 supercell at one k-point, with the atoms held where r²SCAN+rVV10 left them after a search in PBEsol, and corrected for its size", "program": "VASP 6.6.1, with our DFT code for the band gap and the permittivities, and pydefect 0.10.1 for the correction", "known_error": "Only two deep acceptors' levels were checked, which were 0.06 and 0.13 eV deeper than measured."}, "notes": ["Charges from +1 to −1 were calculated, in a supercell of 54 atoms whose images lie 12.9 Å apart. There, at one mean-value k-point, away from Γ, VASP relaxed eight defect structures with PBEsol, and then, with r²SCAN+rVV10, the best at each charge that the defect held. A relaxation stops, often at its first step in the second functional, once it is predicted to gain under 4 meV more in the first or 8 meV in the second, and that gain is counted. One that runs out of steps may have up to 50 meV left. The size correction (after Kumagai and Oba) uses a static permittivity of 10.3.", "Only the nearest neighbours are listed, so longer bonds may be left out.", "A shallow level's depth isn't the hybrid's own, since the model takes its mass and permittivity from the study in r²SCAN.", "The remaining notes are on the crystal's structure and ground state.", "The gap in r²SCAN+rVV10 is typically 20 to 30% too narrow, by our tests.", "With spin–orbit coupling a gap in r²SCAN+rVV10 is usually too narrow, so it needn't be nearer the real one than the gap without."], "caution": "Some of these results are doubtful; see the notes after them.", "values": {"host_band_gap_eV": 2.32, "stable_charges": [0, -1], "transition_levels": [{"charges": "0/-1", "above_valence_band_eV": 0.07, "below_conduction_band_eV": 2.25, "kind": "shallow acceptor"}]}, "structure": {"cell": {"a": 6.082}, "sites": [["Zn", "4a", 0, 0, 0], ["Te", "4c", 0.25, 0.25, 0.25]], "relaxed_in": "r²SCAN+rVV10", "starting_structure": "a calculated one from the Materials Project"}, "ground_state": {"method": "r²SCAN+rVV10", "program": "our DFT code", "energy_above_hull_meV_per_atom": 0, "magnetic_order": "none"}, "notes_on_the_results": {"notes": ["VASP then ran HSE06 on two of the defect's structures and on the perfect cell, with the atoms held. Those are the states that were stable in r²SCAN or might become so, and the hybrid hasn't tested any other charge. The valence-band top is the perfect cell's highest level, moved by r²SCAN's step from its k-point to the true top, and the gap of 2.3 eV is HSE06's by our DFT code. These values leave out spin–orbit coupling, which narrows the ground state's gap by 0.28 eV.", "As the Fermi level rises through the gap, the defect's charge goes from 0 to −1. (0/−1) is shallow: no deeper state of its hole was found, and a hydrogen-like model with a calculated band mass of 0.53 free-electron masses binds it by roughly 0.068 eV. No positive state was found to be stable in the gap.", "Counting from the valence-band top, the study from r²SCAN+rVV10's energies, in the same gap, has (0/−1) shallow, about 0.068 eV from the valence-band top by a hydrogen-like model.", "At a charge of −1, it has 4 Zn at 2.00 Å, where Te had 4 Zn at 2.63 Å.", "In HSE06 some of the charge is in a band at a charge of 0, so that state is left out.", "These further numbers aren't settled. A state at a charge of 0 isn't counted, since some of the charge is in a band. If it is counted, then by HSE06's own states, at 0 and −1, (0/−1) lies 0.17 eV above the valence-band top. The energy of so spread a hole depends on the cell. At its one k-point, the perfect crystal's highest filled level lies 0.08 eV below the valence-band top, and the hole gains up to 0.09 eV by exchange with itself.", "The remaining notes are on the crystal's structure and ground state.", "The crystal's relaxation began in space group P3_1 with 6 atoms in the primitive cell, and ended within 0.03 Å of the higher symmetry of space group F-43m."]}, "run_times": {"this_property": ["Our DFT code, r²SCAN single point, 2 runs (2 atoms): 4 s (6×6×6 k-mesh) and 6 s (9×9×9 k-mesh) on 4 vCPUs.", "Our DFT code, r²SCAN single point with band energies, 3 runs (2 atoms): from 5 s (7×7×7 k-mesh, bands at 4 k-points) to 7 s (6×6×6 k-mesh, bands at 45 k-points) on 4 vCPUs (AMD EPYC), summing to 18 s.", "Our DFT code, HSE06 single point with band energies (2 atoms, 6×6×6 k-mesh, bands at 3 k-points): 13 s on 16 vCPUs (AMD EPYC).", "Our DFT code, r²SCAN DFPT Γ-point phonons, permittivity and Born charges with their ground state (2 atoms, 7×7×7 k-mesh, further k-points of its own for the field's response): 16 s on 4 vCPUs (AMD EPYC).", "pydefect, finite-size charge corrections, 8 runs: 2 to 3 s each on 4 vCPUs, summing to 18 s.", "Its runs, timed or not, include those on the perfect crystal, and the semilocal search for the defect's structures."]}}